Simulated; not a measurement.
{"material": "amorphous Ge₄₀Si₂₇Se₃₃", "family": "infrared chalcogenide glasses", "design": {"base": "Se", "second": "Si", "second_percent": 27, "third": "Ge", "third_percent": 40, "fourth": null, "fourth_percent": 0}, "nominal_atomic_percent": {"Ge": 40.0, "Se": 33.0, "Si": 27.0}, "method": "One cell of this glass, which learned potentials quenched from the melt and DFT then relaxed. One cell's values scatter about the glass's. The melts were cooled under a load, which was chosen to bring six trial glasses near their measured densities. So fast a quench leaves more disorder than a real glass has, and the composition may really crystallise or unmix. VASP then calculated the cells in r²SCAN+rVV10 at one k-point, without spin. A cell counts as relaxed if no force is over 0.15 eV/Å. A learned potential proposes how the ions follow a strain or a field, and directions in which it slides are pinned. That can leave one cell's modulus a fifth too high. The moduli are Voigt's averages, an upper bound. Neighbours are counted within 0.4 Å of the sum of their covalent radii but not across four-membered rings, and their means are over the atoms. The mean bond length averages each kind of bond's median. The formation energy is from the elements' crystals and molecules, whose runs had their own cutoff and k-meshes, with no correction. The electrons' responses are plain r²SCAN's. The spectrum is of independent electrons on a finer mesh, with the empty bands raised by HSE06's shift. Tauc's line is fitted where α is 100,000 to 400,000 per cm. The index is at 1550 nm, from that spectrum alone. The index leaves out the defects' absorption, below the Tauc gap or under 0.25 eV in r²SCAN. A nearly gapless cell's index can be a fifth from the others'.", "check_against_measurements": {"summary": "Against measurements on chalcogenide films and glasses, this method's mean error, and its root-mean-square error in a change, were: density 3% low and 4% (32 cases, and 1 with no value); Young's modulus 14% low and 20% (32 cases); index 7% high and 11% (18 cases); dielectric constant κ 4% high and 24% (8 cases, and 2 with no value); Tauc gap 22% low and 29% (27 cases). Over amorphous materials of all sorts, they were 1% high and 2% for 50 bond lengths, and 1% high and 13% for 53 coordination numbers. Between like materials the Tauc gap did no better than predicting no change. There were too few cases to judge dielectric constant κ. No formation energy or thermal conductivity was compared.", "properties": {"density": {"bar": "met", "least_change_taken_as_resolved": "10%"}, "Young's modulus": {"bar": "missed, with an error in a change of 20%, against a bar of 13% and 44% for predicting no change", "least_change_taken_as_resolved": "22%"}, "refractive index": {"bar": "missed, with an error in a change of 11%, against a bar of 3.5% and 22% for predicting no change", "least_change_taken_as_resolved": "13%"}, "mean bond length": {"bar": "missed, with an error in a change of 2.7% among films, against a bar of 2% and 22% for predicting no change", "least_change_taken_as_resolved": "4%"}, "mean coordination number": {"bar": "missed, with an error in a change of 13% (15% among films), against a bar of 10% and 69% for predicting no change", "least_change_taken_as_resolved": "17%"}}, "failed": {"Tauc gap, between like materials": "an error in a change of 29%, against a bar of 9% and 24% for predicting no change"}}, "atoms_in_the_cell": {"Ge": 40, "Se": 33, "Si": 27}, "density_g_per_cm3": 4.279, "youngs_modulus_gpa": 56.774, "mean_coordination": 3.32, "mean_bond_length_angstrom": 2.419, "formation_energy_ev_per_atom": -0.028, "static_dielectric_constant": 17.973, "refractive_index": 3.8, "tauc_gap_ev": 0.741, "bulk_modulus_gpa": 39.951, "shear_modulus_gpa": 22.473, "electronic_dielectric_constant": 12.733, "hse06_gap_between_levels_at_gamma_ev": 0.714, "failures": [], "structure_from_the_learned_potential": {"cubic_cell_side_angstrom": 13.483, "positions_angstrom": {"Ge": [[9.661, 7.702, 7.019], [4.069, 10.55, 5.22], [4.274, 13.252, 8.655], [13.178, 10.725, 6.081], [5.751, 8.547, 2.767], [7.3, 9.936, 12.963], [11.43, 0.049, 8.071], [8.478, 1.16, 5.923], [1.915, 1.816, 11.364], [0.885, 12.656, 11.273], [6.38, 13.446, 5.51], [1.293, 4.808, 1.442], [5.158, 3.196, 7.714], [7.588, 8.773, 4.361], [12.794, 3.807, 8.896], [0.581, 8.412, 6.021], [13.249, 12.221, 0.112], [3.041, 8.274, 5.507], [2.624, 12.559, 5.164], [10.58, 6.503, 5.132], [11.433, 12.813, 3.478], [8.357, 8.186, 10.012], [7.127, 8.04, 6.78], [12.97, 2.289, 10.823], [9.537, 1.611, 8.143], [9.751, 6.223, 8.988], [5.399, 11.683, 6.953], [10.189, 9.558, 8.495], [0.451, 5.75, 9.979], [2.632, 4.25, 10.709], [0.294, 10.188, 11.081], [12.368, 8.881, 9.498], [10.53, 4.146, 5.672], [1.394, 6.769, 12.235], [12.928, 0.982, 4.431], [9.622, 12.441, 5.076], [10.488, 3.959, 8.13], [0.361, 4.971, 3.88], [6.145, 9.724, 10.403], [10.907, 11.367, 6.981]], "Se": [[11.229, 3.071, 12.268], [9.248, 8.767, 12.15], [9.183, 10.712, 1.541], [9.541, 6.954, 1.423], [0.782, 2.379, 0.943], [7.057, 10.352, 8.015], [5.998, 7.698, 0.456], [11.605, 6.854, 10.605], [8.061, 0.848, 2.195], [3.404, 10.385, 13.07], [10.786, 3.483, 2.255], [5.18, 12.357, 10.841], [5.597, 2.035, 12.85], [4.963, 12.562, 1.903], [7.343, 4.509, 7.166], [4.116, 1.042, 5.722], [2.287, 11.699, 8.821], [12.111, 13.456, 10.427], [7.448, 2.018, 9.976], [12.153, 8.843, 2.965], [7.159, 4.148, 1.58], [8.532, 12.76, 12.076], [2.481, 2.036, 8.816], [3.842, 6.813, 7.239], [7.919, 5.254, 11.857], [4.97, 4.706, 9.879], [4.133, 3.344, 2.653], [13.099, 6.091, 0.187], [3.196, 5.325, 12.887], [0.777, 7.749, 8.372], [3.98, 8.591, 10.025], [12.618, 9.938, 13.145], [2.119, 7.833, 2.06]], "Si": [[12.919, 10.925, 3.697], [4.499, 10.535, 2.864], [8.782, 6.844, 3.599], [2.801, 2.199, 4.093], [9.219, 12.927, 0.803], [8.239, 10.993, 3.669], [0.82, 2.789, 7.395], [11.985, 2.228, 0.768], [4.802, 5.108, 4.057], [12.763, 7.131, 4.457], [3.874, 7.251, 3.485], [7.656, 6.056, 0.524], [3.889, 4.764, 6.2], [2.563, 10.083, 1.707], [12.149, 3.27, 4.099], [8.241, 3.532, 5.293], [13.297, 0.793, 6.78], [7.205, 4.989, 3.726], [1.161, 12.393, 6.981], [0.985, 11.79, 2.134], [2.331, 9.001, 11.602], [6.389, 3.578, 11.325], [6.661, 0.487, 11.502], [6.763, 12.766, 3.262], [1.812, 3.88, 5.514], [11.446, 13.451, 1.136], [1.538, 0.293, 3.392]]}}, "structure_relaxed_by_dft": {"cubic_cell_side_angstrom": 13.45, "positions_angstrom": {"Ge": [[9.651, 7.844, 7.093], [4.192, 10.549, 5.222], [4.38, 13.227, 8.717], [13.289, 10.741, 5.991], [5.808, 8.591, 2.715], [7.009, 9.851, 12.621], [11.479, 0.113, 7.902], [8.607, 1.126, 5.966], [1.81, 1.749, 11.884], [0.917, 12.543, 11.141], [6.503, 13.375, 5.614], [0.986, 4.84, 1.348], [5.093, 3.231, 7.756], [7.61, 8.788, 4.378], [12.747, 3.753, 8.875], [0.703, 8.421, 5.94], [13.198, 12.191, 0.041], [3.154, 8.269, 5.528], [2.756, 12.563, 5.156], [10.627, 6.567, 5.222], [11.466, 12.834, 3.427], [7.843, 7.113, 10.228], [7.117, 7.829, 6.725], [12.967, 2.189, 10.782], [9.428, 1.391, 8.327], [9.806, 6.15, 8.883], [5.481, 11.561, 7.093], [10.157, 9.815, 8.582], [0.565, 5.639, 9.91], [2.389, 3.9, 10.49], [0.209, 10.089, 10.998], [12.314, 8.858, 9.327], [10.61, 4.181, 5.725], [1.293, 6.667, 12.198], [12.993, 1.025, 4.373], [9.699, 12.4, 5.038], [10.411, 3.77, 8.157], [0.398, 5.043, 3.808], [5.977, 8.98, 10.384], [11.035, 11.344, 6.878]], "Se": [[11.153, 3.06, 12.122], [8.952, 8.638, 11.735], [9.155, 10.711, 1.481], [9.517, 7.106, 1.386], [0.727, 2.366, 0.842], [6.99, 9.973, 8.206], [5.887, 7.674, 0.384], [11.537, 6.882, 10.511], [8.12, 0.895, 2.293], [3.429, 10.216, 13.016], [10.792, 3.583, 2.21], [5.191, 12.377, 10.903], [5.499, 2.067, 12.982], [5.026, 12.617, 1.923], [7.341, 4.529, 7.016], [4.27, 1.175, 5.718], [2.371, 11.667, 8.771], [12.114, 13.339, 10.301], [7.227, 2.166, 9.982], [12.016, 8.953, 2.964], [7.218, 4.223, 1.547], [8.527, 12.921, 12.045], [2.561, 2.191, 8.699], [3.88, 6.748, 7.259], [7.886, 5.153, 11.897], [4.676, 4.864, 10.164], [4.213, 3.382, 2.569], [12.886, 6.243, 0.215], [2.904, 5.288, 13.428], [0.814, 7.71, 8.271], [3.656, 8.532, 9.882], [12.46, 9.931, 13.076], [2.024, 7.939, 2.272]], "Si": [[12.986, 10.973, 3.625], [4.556, 10.57, 2.831], [8.842, 6.868, 3.61], [2.912, 2.218, 4.02], [9.149, 12.922, 0.799], [8.303, 10.98, 3.618], [0.857, 2.887, 7.296], [11.838, 2.235, 0.677], [4.889, 5.125, 3.995], [12.749, 7.246, 4.369], [3.945, 7.298, 3.481], [7.635, 6.173, 0.542], [3.957, 4.768, 6.108], [2.595, 10.102, 1.709], [12.164, 3.306, 4.051], [8.346, 3.477, 5.23], [13.386, 0.847, 6.725], [7.291, 4.99, 3.727], [1.288, 12.422, 6.937], [1.053, 11.834, 2.054], [2.192, 8.883, 11.623], [6.11, 3.572, 11.38], [6.572, 0.597, 11.535], [6.819, 12.755, 3.319], [1.893, 3.91, 5.396], [11.389, 13.427, 1.083], [1.66, 0.301, 3.384]]}}, "run_times": ["melt and quench on a learned NEP in LAMMPS, and an anneal on PET-MAD-S 1.6, 6 runs (100 atoms): 963 to 1,608 s each on 4 vCPUs (AMD EPYC).", "r²SCAN+rVV10 relaxation in VASP, 6 runs (100 atoms): 253 to 1,063 s each on 16 vCPUs (AMD EPYC, Intel Xeon).", "r²SCAN response to a field in VASP, 4 runs (100 atoms): 1,010 to 2,305 s each on 16 vCPUs (AMD EPYC, Intel Xeon).", "r²SCAN+rVV10 force constants in VASP, 4 runs (100 atoms): 399 to 435 s each on 16 vCPUs (AMD EPYC).", "r²SCAN+rVV10 elastic constants in VASP, 6 runs (100 atoms): 454 to 1,036 s each on 16 vCPUs (AMD EPYC, Intel Xeon).", "HSE06 levels in VASP, 4 runs (100 atoms): 91 to 171 s each on 16 vCPUs (AMD EPYC, Intel Xeon).", "r²SCAN optical spectrum in VASP, 4 runs (100 atoms): 275 to 347 s each on 16 vCPUs (AMD EPYC, Intel Xeon)."]}